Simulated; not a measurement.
{"fragment": "CH3CH", "formula": "C2H4", "face": "ZrSi₂(021)", "about": "Part of a network of reactions for the thermal atomic layer deposition of ZrSi2 on itself. The slab was cut from the crystal at rev-vdW-DF2's lattice (a = 3.698, b = 14.789, c = 3.674 Å), and is 8.9 Å thick, with its lowest 56% of atoms held and Si outermost. In rev-vdW-DF2 it had the lowest surface energy, by only 2.8%, of 36 endings of 9 low-index faces that aren't polar, each in its smallest cell, at chemical potentials midway between those of the film's equilibria with its two neighbouring solids. In rev-vdW-DF2's tests of this slab with Cl, CO and an adatom, a finer k-mesh than the energies' moved an energy of adsorption by up to 0.02 eV (1.3%), a wider cell (where the site was the same) by 0.03 eV (2.3%), and more held layers by 0.10 eV (7.1%), where the percentages are of those energies' mean size. By rev-vdW-DF2's static energies this ending would take up more Si even at the film's Si-poor limit, so a lone fragment here binds to a face that would probably be partly covered.", "method": "Plane-wave PAW DFT. rev-vdW-DF2 made the structures and vibrations, from starts that learned potentials proposed, and r²SCAN+rVV10, optB88-vdW and RPBE are single points on those structures. optB88-vdW is close kin to rev-vdW-DF2, so their agreement shows little, and RPBE has no dispersion, so it binds large fragments too weakly. A star marks what is adsorbed. Each fragment is alone in its cell on a clean face, where a film that grows is crowded and rough. Energies are electronic, with no zero-point energy unless they say so. The slab is Zr18Si36, with its lowest 30 atoms held, in a cell of 0.92 nm² by 25 Å, with a dipole correction. Its k-mesh is 2×2 shifted for structures and 3×3 for energies, which are extrapolated from a Gaussian smearing of 0.2 eV. Each energy had a search for lower electronic states. rev-vdW-DF2's also tested for a magnet, and the other methods have spin only where it found one. Free molecules and solids were relaxed in rev-vdW-DF2 too, in cells and meshes of their own, and each method has one cutoff for them and the slab. Atoms count as bonded within 1.22 times the sum of their covalent radii plus 0.1 Å, and hollows of different stacking aren't told apart. Wavenumbers are with the slab held still, so by the reduced mass the stretch of a bond to one of its atoms is too low, by up to about half where that atom is much the lighter.", "search": "The learned potential PET-MAD relaxed 40 starts, which were made by docking it at random sites. It then tried 16 changes to the lowest. Another learned potential relaxed 96 more starts. DFT relaxed 3 of the proposed structures.", "known_errors": ["Against 9 binding energies of H, O and small molecules on Ru, Rh and Ir, derived from measurements, the mean absolute error was 0.33 eV (29% of the mean size) in rev-vdW-DF2, 0.49 (43%) in r²SCAN+rVV10, 0.33 (29%) in optB88-vdW and 0.29 (25%) in RPBE. In rev-vdW-DF2, all of them were too strong. RPBE's error is mostly that of NH₃ and two alkanes, which it binds too weakly or not at all. In rev-vdW-DF2, 7 differences between them of over 0.2 eV (0.61 on average) were 25% off, and 100% had the right sign. So rev-vdW-DF2 missed our pass mark (0.2 eV and 25%, with differences under 50% off and 85% right in sign). Trends between faces are barely tested. No measured case had a halogen, a precursor or a large ligand, or was on Mo or a compound.", "A random 75 early fragments were searched again, about three times as hard and from another seed. In rev-vdW-DF2 that found a state over 0.1 eV lower (3% of a mean formation energy) in 6 of them, by at most 0.8 eV. The larger ones among them had had about 50 to 65 starts on PET-MAD, where later ones have 112."], "formation_energy_eV": {"reaction": "2 CH4(g) → CH3CH* + 2 H2(g)", "rev-vdW-DF2": 1.18, "r²SCAN+rVV10": 1.29, "optB88-vdW": 1.15, "RPBE": 1.86, "range": "0.71 eV, 52% of their mean size (0.14 eV without RPBE)", "signs": "agree"}, "in_rev-vdW-DF2": {"bonded": "C to 1 Si and 1 Zr", "bonds_to_the_slab_Å": {"C1–Si(s)": [1.83], "C1–Zr(s)": [2.42]}, "own_bonds_Å": {"C1–H2": 1.1, "C1–C3": 1.52, "C3–H4": 1.1, "C3–H5": 1.1, "C3–H6": 1.1}, "bader_charge_e": -1.04, "bader_charges_e": {"C1": -1.08, "H2": 0.02, "C3": 0.04, "H4": 0.0, "H5": -0.01, "H6": -0.0}, "work_function_eV": {"clean": 4.95, "with_it": 4.71}, "d_band_centre_of_the_bonded_atoms_when_clean_eV": 1.31, "largest_move_of_a_slab_atom_Å": 0.15, "wavenumbers_cm-1": "94 121 189 256 277 514 653 932 981 1030 1216 1350 1421 1430 2899 2937 2951 2986", "poses_and_their_eV_above_it_on_the_structures_mesh": [["C to 1 Si and 1 Zr", 0.0], ["C to 1 Si and 2 Zr; H to 1 Zr (×2); C to 1 Zr", 0.09], ["C to 1 Si and 2 Zr; H to 1 Zr", 0.15]], "structure_Å": "C1 0.00 0.00 0.87; H2 -0.67 -0.82 1.18; C3 0.42 0.89 2.03; H4 0.92 0.30 2.82; H5 1.11 1.68 1.72; H6 -0.45 1.38 2.49; Zr(s) -1.22 0.98 -0.97; Si(s) 1.10 -0.57 -0.48"}, "run_times": ["a search for a fragment's poses with the learned potential PET-MAD (60 atoms): 182 s on 16 vCPUs (Intel Xeon).", "relaxations with a learned potential, and not DFT (60 atoms): 9 s on one shared H100.", "rev-vdW-DF2 relaxation of a slab, 4 runs (54 to 60 atoms): 18 to 103 s each on 16 vCPUs (AMD EPYC, Intel Xeon).", "rev-vdW-DF2 single point on a slab, with a search for lower electronic states, 4 runs (54 to 60 atoms): 11 to 333 s each on 16 vCPUs (AMD EPYC, Intel Xeon).", "r²SCAN+rVV10 single point on a slab, with a search for lower electronic states, 2 runs (54 to 60 atoms): 102 to 105 s each on 16 vCPUs (AMD EPYC, Intel Xeon).", "optB88-vdW single point on a slab, with a search for lower electronic states, 2 runs (54 to 60 atoms): 36 to 50 s each on 16 vCPUs (AMD EPYC, Intel Xeon).", "RPBE single point on a slab, with a search for lower electronic states, 2 runs (54 to 60 atoms): 16 to 40 s each on 16 vCPUs (AMD EPYC, Intel Xeon).", "rev-vdW-DF2 force constants of an adsorbate by finite differences in the DFT code (60 atoms): 355 s on 16 vCPUs (Intel Xeon)."]}